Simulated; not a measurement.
{"formula": "Bi2TiO5", "space_group": "Pnma", "property": "lattice thermal conductivity", "of": {"temperature_K": 300}, "method": {"name": "harmonic phonons by finite displacements in r²SCAN", "program": "Our DFT code for the forces and phonopy 4.13 for the interpolation, with our own scripts for the force constants and sums", "known_error": "In our tests of r²SCAN, 11 of 136 crystals with a measured structure had an imaginary mode, and in 7 crystals whose lowest mode was at 20i to 73i cm⁻¹, VASP's lay within 9 cm⁻¹ of it."}, "notes": ["Wavevectors q are in the reciprocal axes of the conventional cell.", "The vibrations are calculated without spin–orbit coupling, which can shift them with such heavy atoms.", "The remaining notes are on the crystal's structure and ground state.", "With spin–orbit coupling a gap in r²SCAN is usually too narrow, so it needn't be nearer the real one than the gap without."], "caution": "Some of these results are doubtful; see the notes after them.", "structure": {"cell": {"a": 11.313, "b": 3.913, "c": 11.049}, "sites": [["Bi", "4c", 0.0807, 0.25, 0.2168], ["Bi", "4c", 0.1386, 0.25, 0.552], ["Ti", "4c", 0.2101, 0.25, 0.8639], ["O", "4c", 0.0107, 0.25, 0.3976], ["O", "4c", 0.0609, 0.25, 0.8159], ["O", "4c", 0.2546, 0.25, 0.0293], ["O", "4c", 0.2525, 0.25, 0.3725], ["O", "4c", 0.3134, 0.25, 0.7308]], "relaxed_in": "r²SCAN", "starting_structure": "a calculated one from the Alexandria database"}, "values": {"conductivity_W_per_m_K": null}, "ground_state": {"method": "r²SCAN", "program": "our DFT code", "energy_above_hull_meV_per_atom": 37, "magnetic_order": "none"}, "notes_on_the_results": {"notes": ["No conductivity was calculated, since the Boltzmann equation needs every phonon to be real.", "There are imaginary modes at 8 of the 8 wavevectors that were calculated. The lowest calculated mode is 99i cm⁻¹ at q = (0, 1/2, 0). It has 59% of its kinetic energy on O and 40% on Bi. O moves furthest. So the crystal would distort at 0 K, unless zero-point motion prevents it. Heat can make such a structure stable, which harmonic phonons can't show.", "The remaining notes are on the crystal's structure and ground state.", "Another structure of this formula, one from the Materials Project in space group Cmc2_1, lies 23 meV per atom below the crystal.", "The ground state's band edges weren't searched for again with spin–orbit coupling, so its gap with that may be too wide.", "Without spin–orbit coupling, a wide gap in r²SCAN of an oxide of Bi is typically within about 10% of the measured edge of absorption."]}, "run_times": {"this_property": ["Our DFT code, r²SCAN single point (32 atoms, 32 k-points): 51 s on 4 vCPUs (AMD EPYC).", "Our DFT code, r²SCAN single point, 128 runs: from 15 s (32 atoms, 32 k-points) to 79 s (64 atoms, 16 k-points) on 16 vCPUs, summing to 98 min.", "Our DFT code, r²SCAN DFPT permittivity and Born charges with their ground state (32 atoms, 20 k-points, further k-points of its own for the field's response): 34 s on 16 vCPUs (AMD EPYC).", "phonopy, phonon spectrum and thermal properties from given force constants (32 atoms): 8 s on 4 vCPUs (AMD EPYC).", "phonopy, phonon density of states from given force constants (32 atoms): 4 s on 4 vCPUs (AMD EPYC).", "Together these used 26 vCPU-hours."]}}